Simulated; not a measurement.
{"formula": "BaNb2O6", "space_group": "P-31m", "property": "phonon spectrum", "method": {"name": "harmonic phonons by finite displacements in r²SCAN", "program": "Our DFT code for the forces and phonopy 4.13 for the interpolation, with our own scripts for the force constants and sums", "known_error": "In our tests of r²SCAN, 11 of 136 crystals with a measured structure had an imaginary mode, and in 7 crystals whose lowest mode was at 20i to 73i cm⁻¹, VASP's lay within 9 cm⁻¹ of it."}, "notes": ["The force constants are from frozen waves at 8 distinct wavevectors, on a superlattice that is at least 15 Å across.", "The LO–TO splitting is from Born charges and ε∞ found by perturbation theory in our DFT code with r²SCAN.", "The zone's boundary is listed only where a wave doubles the cell.", "The dispersion's lines are in the reciprocal axes of the conventional cell, and run from Γ up to the wave that doubles the primitive cell. A point with * is interpolated, which is least sure for the lowest branches, and can make a real mode imaginary. At ζ = 0 the longitudinal modes have their shift for that direction.", "A negative frequency is an imaginary one.", "The remaining notes are on the crystal's structure and ground state.", "In a wide-gap oxide of Ti, V, Nb, Ta, Mo or W, the gap in r²SCAN is typically 0 to 15% below the measured edge of absorption, by our tests."], "caution": "Some of these results are doubtful; see the notes after them.", "values": {"has_imaginary_modes": true, "most_imaginary_frequency_cm-1": -94, "most_imaginary_at": "Γ", "highest_frequency_cm-1": 753, "optical_frequencies_at_gamma_cm-1": [-94, 88, 88, 98, 162, 162, 208, 214, 287, 287, 318, 318, 401, 401, 475, 475, 478, 505, 505, 570, 637, 637, 699, 751], "frequencies_at_zone_boundary_cm-1": {"A": [-92, 58, 58, 69, 69, 90, 133, 144, 144, 187, 226, 290, 290, 317, 317, 410, 410, 481, 492, 492, 505, 505, 625, 625, 693, 699, 749], "L": [7, 43, 74, 82, 93, 127, 152, 156, 172, 191, 221, 249, 271, 327, 356, 389, 475, 486, 491, 494, 550, 566, 616, 628, 653, 722, 742], "M": [33, 45, 48, 68, 111, 116, 144, 181, 183, 187, 220, 254, 267, 324, 348, 389, 476, 484, 484, 514, 524, 544, 634, 636, 668, 729, 751]}, "dispersion_cm-1": {"(ζ, 0, 0)": {"ζ = 0": [-94, 0, 0, 0, 88, 97, 98, 162, 162, 208, 214, 287, 318, 318, 339, 401, 475, 475, 478, 505, 505, 570, 637, 637, 699, 722, 751], "ζ = 1/4*": [-54, 19, 55, 69, 80, 98, 122, 158, 182, 197, 227, 261, 294, 328, 344, 402, 459, 481, 498, 509, 512, 558, 636, 637, 680, 727, 752], "ζ = 1/2": [33, 45, 48, 68, 111, 116, 144, 181, 183, 187, 220, 254, 267, 324, 348, 389, 476, 484, 484, 514, 524, 544, 634, 636, 668, 729, 751]}, "(ζ, ζ, 0)": {"ζ = 0": [-94, 0, 0, 0, 88, 97, 98, 162, 162, 208, 214, 287, 318, 318, 339, 401, 475, 475, 478, 505, 505, 570, 637, 637, 699, 722, 751], "ζ = 1/3*": [49, 49, 85, 88, 88, 100, 170, 170, 173, 213, 213, 276, 276, 300, 345, 359, 467, 467, 508, 531, 531, 531, 638, 638, 661, 740, 740], "ζ = 1/2": [33, 45, 48, 68, 111, 116, 144, 181, 183, 187, 220, 254, 267, 324, 348, 389, 476, 484, 484, 514, 524, 544, 634, 636, 668, 729, 751]}, "(0, 0, ζ)": {"ζ = 0": [-94, 0, 0, 0, 88, 88, 137, 162, 162, 208, 224, 287, 287, 318, 318, 401, 401, 475, 475, 478, 505, 505, 637, 637, 693, 699, 751], "ζ = 1/4*": [-93, 41, 41, 61, 86, 86, 136, 151, 151, 196, 227, 287, 287, 319, 319, 408, 408, 475, 481, 481, 504, 504, 631, 631, 694, 698, 753], "ζ = 1/2": [-92, 58, 58, 69, 69, 90, 133, 144, 144, 187, 226, 290, 290, 317, 317, 410, 410, 481, 492, 492, 505, 505, 625, 625, 693, 699, 749]}}, "density_of_states": {"bin_width_cm-1": 40, "percent_of_modes": [3, 10, 9, 5, 9, 4, 5, 5, 5, 3, 1, 5, 11, 5, 1, 7, 3, 2, 6], "percent_imaginary": 1.5}, "mean_frequency_cm-1": null, "zero_point_energy_meV_per_atom": null, "vibrational_entropy_J_per_K_mol_atoms": null, "isochoric_heat_capacity_J_per_K_mol_atoms": null}, "structure": {"cell": {"a": 5.352, "c": 5.664}, "sites": [["Ba", "1a", 0, 0, 0], ["Nb", "2d", "1/3", "2/3", 0.5], ["O", "6k", 0.3973, 0, 0.3016]], "relaxed_in": "r²SCAN", "starting_structure": "a calculated one from the Open Quantum Materials Database"}, "ground_state": {"method": "r²SCAN", "program": "our DFT code", "energy_above_hull_meV_per_atom": 16, "magnetic_order": "none"}, "notes_on_the_results": {"notes": ["There are imaginary modes at 4 of the 8 wavevectors that were calculated. The lowest calculated mode is 94i cm⁻¹ at Γ. It has 100% of its kinetic energy on Nb, and moves the atoms mostly along c. Nb moves furthest. So the crystal would distort at 0 K, unless zero-point motion prevents it. Heat can make such a structure stable, which harmonic phonons can't show.", "The optical frequencies at Γ are without the shift of the longitudinal modes, which takes none above the highest.", "The sums over the modes don't count as values, since they need every mode to be real. With every imaginary mode, which is 1.5% of all, taken as a real one of the same size, the sums over the zone give a mean frequency of 346 cm⁻¹, a zero-point energy of 64.3 meV per atom, and at 298 K an entropy of 23.3 and a heat capacity of 19.1 J/(K·mol of atoms).", "The remaining notes are on the crystal's structure and ground state.", "The crystal lies 16 meV per atom above another structure of this formula, a measured one (COD 1534920) in space group P2_1/c."]}, "run_times": {"this_property": ["Our DFT code, r²SCAN single point, 29 runs: from 10 s (9 atoms, 96 k-points) to 30 s (18 atoms, 48 k-points) on 4 vCPUs (AMD EPYC), summing to 12 min.", "Our DFT code, r²SCAN single point, 25 runs: from 11 s (27 atoms, 32 k-points) to 30 s (54 atoms, 16 k-points) on 16 vCPUs (AMD EPYC), summing to 7.6 min.", "Our DFT code, r²SCAN DFPT permittivity and Born charges with their ground state (9 atoms, 81 k-points, further k-points of its own for the field's response): 21 s on 4 vCPUs (AMD EPYC).", "phonopy, phonon spectrum and thermal properties from given force constants (9 atoms): 4 s on 4 vCPUs (AMD EPYC).", "phonopy, phonon density of states from given force constants (9 atoms): 3 s on 4 vCPUs (AMD EPYC).", "phonopy, phonon dispersion from given force constants (9 atoms): 2 s on 4 vCPUs (AMD EPYC).", "Together these used 2.8 vCPU-hours."]}}